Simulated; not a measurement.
{"formula": "Rb2Sn2BiP", "space_group": "P3m1", "property": "Mössbauer parameters", "of": {"nucleus": "119Sn"}, "method": {"name": "r²SCAN+rVV10", "program": "dft", "known_error": "In our tests its isomer shifts missed 27 measured ones by 0.12 mm/s on average, and its splittings were typically a quarter off, and too large for tin(II)."}, "notes": ["The parameters are for atoms at rest. Velocities are for the γ ray of 23.87 keV. The splitting has the sign of eQVzz, for the excited level's tabulated quadrupole moment Q of −132 mb (Stone, IAEA, INDC(NDS)-0833, 2021). A site's number counts its element's sites in the structure's order.", "The isomer shift is against CaSnO₃ or SnO₂, from the density at the nucleus by a straight line that is fitted to the measured shifts of 27 sites. How well it ranks similar crystals hasn't been tested.", "Spin–orbit coupling is left out, which can move the gradients at and beside Sn and Bi. In our tests it moved some heavy elements' by next to nothing, and Bi's in Bi₂Se₃ by over half."], "caution": "The crystal's structure or ground state is in some doubt; see the notes after the results.", "structure": {"cell": {"a": 4.283, "c": 13.381}, "sites": [["Rb", "1a", 0, 0, 0], ["Rb", "1b", "1/3", "2/3", 0.4697], ["Sn", "1c", "2/3", "1/3", 0.2601], ["Sn", "1c", "2/3", "1/3", 0.7877], ["Bi", "1a", 0, 0, 0.672], ["P", "1b", "1/3", "2/3", 0.1734]], "relaxed_in": "r²SCAN+rVV10", "starting_structure": "a calculated one from the Open Quantum Materials Database"}, "values": {"sites": {"Sn1": {"isomer_shift_mm_per_s": 2.45, "quadrupole_splitting_mm_per_s": 1.36, "Vzz_1e21_V_per_m2": -16.4, "asymmetry": 0, "Vzz_axis": "along c"}, "Sn2": {"isomer_shift_mm_per_s": 2.43, "quadrupole_splitting_mm_per_s": 1.01, "Vzz_1e21_V_per_m2": -12.2, "asymmetry": 0, "Vzz_axis": "along c"}}, "mean_isomer_shift_mm_per_s": 2.44}, "ground_state": {"method": "r²SCAN+rVV10", "program": "dft", "energy_above_hull_meV_per_atom": 47, "magnetic_order": "none"}, "notes_on_the_results": {"notes": ["By Löwdin's projections, Sn1's valence shell holds 1.63 s and 2.42 p electrons, of which the p orbital along the axis of Vzz holds 1.04 electrons, and the two across it 0.69 each on average; Sn2's valence shell holds 1.63 s and 2.63 p electrons, of which the p orbital along the axis of Vzz holds 1.08 electrons, and the two across it 0.77 each on average. These counts move charge from anions to cations, so they compare only between sites with like neighbours, and to about 0.03 electron. In our tests such counts followed large changes of a gradient, but not always those of about 10%. In a few test crystals an s electron was worth about +3.6 mm/s of shift, and a p electron −0.4.", "The remaining notes are on the crystal's structure and ground state.", "The ground state's bands, in r²SCAN+rVV10, touch or overlap only slightly, and that functional can close a real gap."]}, "run_times": {"this_property": ["r²SCAN+rVV10 single point with electric field gradients, 2 runs (6 atoms): 17 s (900 k-points) and 25 s (2,166 k-points) on 16 vCPUs (Intel Xeon).", "r²SCAN+rVV10 single point (6 atoms, 576 k-points): 60 s on 4 vCPUs (Intel Xeon).", "Together these used 15 vCPU-minutes."]}}